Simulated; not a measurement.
{"formula": "SrRuAsF", "space_group": "P4/nmm", "property": "Mössbauer parameters", "of": {"nucleus": "99Ru"}, "method": {"name": "r²SCAN", "program": "dft", "known_error": "In our tests its isomer shifts missed 11 measured ones by 0.06 mm/s on average, of a range of 1.9."}, "notes": ["The parameters are for atoms at rest. Velocities are for the γ ray of 89.4 keV. The coupling is eQVzz, for the excited level's tabulated quadrupole moment Q of +231 mb (Stone, IAEA, INDC(NDS)-0833, 2021).", "The isomer shift is against Ru metal, from the density at the nucleus by a straight line that is fitted to the measured shifts of 11 sites. Four of those are complex ions, which we calculated in salts of our own choice. We haven't compared this nucleus's calculated couplings with measured ones."], "caution": "Some of these results are doubtful; see the notes after them.", "values": {"sites": {"Ru": {"isomer_shift_mm_per_s": -0.5, "quadrupole_coupling_mm_per_s": 0.32, "Vzz_1e21_V_per_m2": 4.13, "asymmetry": 0, "Vzz_axis": "along c"}}}, "structure": {"origin_choice": 2, "cell": {"a": 4.126, "c": 8.619}, "sites": [["Sr", "2c", 0.25, 0.25, 0.3402], ["Ru", "2a", 0.75, 0.25, 0], ["As", "2c", 0.25, 0.25, 0.8514], ["F", "2b", 0.75, 0.25, 0.5]], "relaxed_in": "r²SCAN", "starting_structure": "a calculated one from the Alexandria database"}, "ground_state": {"method": "r²SCAN", "program": "dft", "energy_above_hull_meV_per_atom": 0, "magnetic_order": "none"}, "notes_on_the_results": {"notes": ["At Ru, a coarser mesh of k-points changes the quadrupole coupling by 0.02 mm/s.", "By Löwdin's projections, Ru's d orbitals hold 7.51 electrons, and dxy + dx²−y² − (dxz + dyz)/2 − dz² is −0.26, with z along the axis of Vzz. These counts move charge from anions to cations, so they compare only between sites with like neighbours, and to about 0.03 electron. A positive imbalance makes Vzz more positive, but uneven p orbitals, which aren't counted, often outweigh it."]}, "run_times": {"this_property": ["r²SCAN single point with electric field gradients (8 atoms, 2,700 k-points): 14 s on 16 vCPUs (AMD EPYC).", "r²SCAN single point with electric field gradients (8 atoms, 1,210 k-points): 22 s on 4 vCPUs (AMD EPYC).", "r²SCAN single point (8 atoms, 576 k-points): 16 s on 4 vCPUs (AMD EPYC).", "Together these used 6.3 vCPU-minutes."]}}